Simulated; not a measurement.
{"formula": "La2HfSe5", "space_group": "Pnma", "property": "dielectric response", "method": {"name": "r²SCAN perturbation theory, at 0 K", "program": "dft"}, "notes": ["In our tests on crystals that have gaps under 1.5 eV and no Pb or Bi, the electronic permittivity was up to 40% off.", "The indices and the reflectance, at normal incidence, hold well below the gap and above the vibrations, and the polarisability is by Clausius and Mossotti's relation. A single permittivity is a mean over directions, and the single index and the reflectance follow from the mean electronic permittivity. The principal indices are listed lowest first, and the birefringence is their spread.", "Tensors have x along a and y in the plane of a and b, and a Born tensor is that of the atom at its site's listed position, with a row for each direction of the field. An element's sites are numbered in the structure's order.", "The listed frequencies are harmonic, at Γ and transverse, with each degenerate set given once. Stability away from Γ wasn't calculated.", "The values leave out spin–orbit coupling.", "The remaining notes are on the crystal's structure and ground state.", "The gap in r²SCAN is typically 20 to 30% too narrow, by our tests."], "caution": "Some of these results are doubtful; see the notes after them.", "structure": {"cell": {"a": 12.05, "b": 8.554, "c": 7.77}, "sites": [["La", "8d", 0.1723, -0.0001, 0.0561], ["Hf", "4c", 0.0086, 0.25, 0.5728], ["Se", "4c", 0.0057, 0.25, 0.9414], ["Se", "4c", 0.1898, 0.25, 0.3593], ["Se", "4c", 0.2929, 0.25, 0.8399], ["Se", "8d", 0.0741, 0.5351, 0.6756]], "relaxed_in": "r²SCAN", "starting_structure": "a calculated one from the Materials Project"}, "values": {"static_permittivity": 21.9, "electronic_permittivity": 9.29, "ionic_permittivity": 12.6, "refractive_index": 3.05, "principal_refractive_indices": [3.003, 3.026, 3.116], "birefringence": 0.113, "reflectance_below_the_gap": 0.256, "electronic_polarisability_Å3_per_formula_unit": 35.1, "static_permittivity_tensor": [[24.9, 0, 0], [0, 21.0, 0], [0, 0, 19.8]], "electronic_permittivity_tensor": [[9.02, 0, 0], [0, 9.71, 0], [0, 0, 9.16]], "born_charges_e": [{"site": "La", "mean": 4.29, "tensor": [[4.46, 0.21, -0.06], [-0.04, 4.31, -0.32], [0.07, -0.36, 4.1]]}, {"site": "Hf", "mean": 4.57, "tensor": [[4.13, 0, -0.43], [0, 5.78, 0], [-0.68, 0, 3.81]]}, {"site": "Se1", "mean": -2.67, "tensor": [[-2.84, 0, -0.29], [0, -3.01, 0], [-0.39, 0, -2.17]]}, {"site": "Se2", "mean": -2.68, "tensor": [[-2.38, 0, 0.07], [0, -2.82, 0], [0.04, 0, -2.85]]}, {"site": "Se3", "mean": -2.7, "tensor": [[-2.82, 0, 0.38], [0, -2.88, 0], [-0.19, 0, -2.42]]}, {"site": "Se4", "mean": -2.54, "tensor": [[-2.5, -0.01, -0.17], [-0.04, -2.84, 0.41], [-0.05, 0.24, -2.29]]}], "infrared_active_frequencies_cm-1": [52, 57, 68, 71, 74, 83, 90, 90, 104, 111, 115, 121, 124, 126, 131, 134, 136, 137, 143, 145, 147, 151, 155, 156, 157, 162, 168, 172, 178, 182, 188, 197, 200, 201, 208], "permittivity_that_each_adds": [0.76, 0.26, 0.07, 0.05, 2.16, 0.61, 0.04, 0.08, 0.27, 0.09, 0.56, 0.25, 0.13, 0.02, 0.56, 0.0, 1.68, 0.23, 0.24, 1.02, 0.24, 0.25, 0.13, 0.24, 0.07, 0.47, 1.4, 0.61, 0.01, 0.03, 0.01, 0.0, 0.01, 0.01, 0.04], "other_optical_frequencies_cm-1": [39, 46, 51, 61, 71, 71, 74, 75, 82, 83, 84, 84, 85, 88, 89, 94, 97, 97, 98, 99, 103, 104, 112, 118, 121, 121, 123, 125, 126, 128, 132, 133, 133, 135, 143, 144, 144, 145, 150, 158, 159, 161, 161, 162, 166, 168, 176, 179, 181, 187, 188, 189, 191, 196, 196, 197, 201, 201], "highest_polar_longitudinal_frequency_cm-1": 222}, "ground_state": {"method": "r²SCAN", "program": "dft", "energy_above_hull_meV_per_atom": 0, "magnetic_order": "none"}, "notes_on_the_results": {"notes": ["The k-mesh may be coarse for the vibrations. It wasn't refined further, since a small error in their forces would change the static permittivity by under 4%.", "The least direct gap is only 1.10 eV in r²SCAN, whose gaps are usually too narrow, so the electronic permittivity and the figures that grow with it may be too large. In our tests r²SCAN's ε∞ was 7% above measurement in GaAs, but 29% in Cu₂O, whose band edge has d states.", "Of the 12.6 that the ions add to the mean permittivity, 2.16 comes from the vibration at 74 cm⁻¹ (kinetic energy 46% Se, 31% La and 23% Hf), 1.68 from that at 136 cm⁻¹ (73% Se and 27% La) and 1.40 from that at 168 cm⁻¹ (73% Se, 16% Hf and 10% La). The lowest vibration that adds 0.1 or more is at 52 cm⁻¹ (54% Se, 35% Hf and 11% La), and adds 0.76. The polar vibrations' mean frequency, weighted by what each adds and taken over inverse squares, is 98 cm⁻¹.", "The lowest optical vibration's kinetic energy is 61% La and 38% Se, and the highest one's 70% Se and 24% Hf.", "The structure's symmetry forbids piezoelectricity."], "on_the_method": {"known_error": "In our tests against measurements, in r²SCAN, electronic permittivities over 5, in transition metals' compounds, were typically 16% too high (12 crystals), and static ones from 20 to 40 were 16% off (20, mostly measured at room temperature)."}}, "run_times": {"this_property": ["r²SCAN DFPT Γ-point phonons, permittivity and Born charges with their ground state (32 atoms, 36 k-points, further k-points of its own for the field's response): 6.2 min on 16 vCPUs (AMD EPYC)."]}}